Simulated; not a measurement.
{"formula": "Ba3Ag", "space_group": "Immm", "property": "relaxed structure and formation energy", "method": {"name": "r²SCAN", "program": "dft", "known_error": "On alloys and other crystals with few anions or none in our tests, it missed measured formation enthalpies by 0.05 eV per atom and volumes by 1.5% on average. Its competing phases and elements may have used any of our builds. Put on one zero, their energies agreed within 0.13 meV per atom in nine of ten, but about one magnetic run in fifty ended in another state."}, "notes": ["The hull is built from a list of measured and predicted phases of these elements, in the same method. Most of those were relaxed by a learned potential and then loosely by DFT, which in a few left the potential's cell as it was.", "In our tests the cohesive energies of 22 transition metals missed by 0.4 eV per atom on average, and a compound carries its elements' errors in proportion.", "The states at the Fermi level are averaged over about 0.1 eV.", "A label such as Ba1 counts that element's sites, in the structure's order.", "The formation energy is relative to bcc Ba and fcc Ag.", "r²SCAN can give a metal moments that are too large, or that the real one lacks, and can choose the wrong order."], "caution": "Some of these results are doubtful; see the notes after them.", "values": {"formation_energy_eV_per_atom": -0.091, "energy_above_hull_meV_per_atom": 43, "cohesive_energy_eV_per_atom": 2.34, "band_gap_eV": 0.0, "states_at_fermi_level_per_eV_per_atom": 0.82, "unenhanced_sommerfeld_coefficient_mJ_per_K2_per_mol_of_atoms": 1.94, "density_g_per_cm3": 4.4, "volume_Å3_per_atom": 49.09, "magnetic_order": "ferromagnetic", "kind_of_order_is_decided_in_this_method": false, "net_moment_μB_per_formula_unit": 0.54, "dimensions_of_bonding": 3, "is_polar": false, "nearest_neighbours_Å": {"Ba–Ag": 3.37}, "neighbours": {"Ba1": "4 Ag at 3.86 Å and 6 Ba (4 at 4.12 and 2 at 4.31 Å)", "Ba2": "2 Ag at 3.37 Å (80° apart) and 8 Ba (2 at 4.12, 2 at 4.31 and 4 at 4.32 Å)", "Ag": "8 Ba (4 at 3.37 and 4 at 3.86 Å)"}, "lowest_mixture_of_other_formulas": [{"formula": "BaAg", "space_group": "Pnma", "share_of_atoms": 0.5, "formation_energy_eV_per_atom": -0.267, "structure_is_from": "the Materials Project"}, {"formula": "Ba", "share_of_atoms": 0.5}], "energy_above_that_mixture_meV_per_atom": 43}, "structure": {"cell": {"a": 4.306, "b": 6.403, "c": 14.245}, "sites": [["Ba", "2a", 0, 0, 0], ["Ba", "4j", 0.5, 0, 0.3184], ["Ag", "2c", 0.5, 0.5, 0]], "relaxed_in": "r²SCAN", "before_relaxation": {"source": "a calculated one from the Alexandria database", "space_group": "Immm", "cell": {"a": 4.311, "b": 6.556, "c": 13.754}, "sites": [["Ba", "2a", 0, 0, 0], ["Ba", "4j", 0.5, 0, 0.3102], ["Ag", "2c", 0.5, 0.5, 0]]}}, "notes_on_the_results": {"notes": ["DFT reaches this structure both by itself and after a learned potential has taken the relaxation's first steps. No distortion of lower symmetry was looked for, except any that an order of spins or orbitals brings, so the crystal may be unstable against one.", "A rougher run with slight opposed spins ended close enough in energy to parallel spins that those may not be the lowest, so the kind of order isn't decided.", "Another structure of this formula, one from Alexandria in space group Cmcm, lies 33 meV per atom below the crystal. That structure has a formation energy of −0.124 eV per atom and 49.9 Å³ per atom, and is listed with 8 atoms in its primitive cell. On its own mesh of k-points, that structure's gap is zero in r²SCAN."]}, "run_times": {"relaxation_and_ground_state": ["The learned potential PET-MAD, first guess at the structure, which DFT may not use (4 atoms): 17 s on 4 vCPUs (AMD EPYC).", "r²SCAN single point, 9 runs: from 8 s (4 atoms, 200 k-points, light settings) to 63 s (8 atoms, 100 k-points, spin-polarised, light settings) on 4 vCPUs (Intel Xeon), summing to 4.0 min.", "r²SCAN single point, 2 runs (8 atoms, 120 k-points, spin-polarised, light settings): 21 to 34 s each on 16 vCPUs (Intel Xeon).", "r²SCAN relaxation, 3 runs (4 atoms): from 18 s (200 k-points, spin-polarised, 5 steps) to 67 s (1,280 k-points, spin-polarised, 4 steps) on 16 vCPUs (Intel Xeon), summing to 2.0 min.", "r²SCAN relaxation, 2 runs (4 atoms): 25 s (192 k-points, 6 steps) and 33 s (80 k-points, spin-polarised, 4 steps) on 4 vCPUs (Intel Xeon).", "r²SCAN single point with band energies (4 atoms, 1,280 k-points, bands at 193 k-points, spin-polarised): 38 s on 16 vCPUs (Intel Xeon).", "Together these used 78 vCPU-minutes."]}}